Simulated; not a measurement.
{"material": "amorphous In₇₃Sn₂₇ oxide", "family": "amorphous oxide semiconductors", "design": {"base": "In", "second": "Sn", "second_percent": 27, "third": null, "third_percent": 0, "fourth": null, "fourth_percent": 0}, "nominal_atomic_percent": {"In": 27.7, "O": 62.05, "Sn": 10.25}, "method": "One cell of this glass, which learned potentials quenched from the melt and DFT then relaxed. One cell's values scatter about the glass's. Springs kept the hot anions from pairing. So fast a quench leaves more disorder than a real glass has, and the composition may really crystallise or unmix. VASP then calculated the cells in r²SCAN+rVV10 at one k-point, without spin. A cell counts as relaxed if no force is over 0.15 eV/Å. A learned potential proposes how the ions follow a strain or a field, and directions in which it slides are pinned. That can leave one cell's modulus a fifth too high. The moduli are Voigt's averages, an upper bound. Neighbours are counted within 1.32 times the cation's usual distance to its three nearest anions, and their means are over the cations. The mean bond length averages each kind of bond's median. The formation energy is from the elements' crystals and molecules, whose runs had their own cutoff and k-meshes, with no correction. The electrons' responses are plain r²SCAN's. The spectrum is of independent electrons on a finer mesh, with the empty bands raised by HSE06's shift. Tauc's line is fitted where α is 30,000 to 200,000 per cm, and no gap is given where it ends well below the cells' lowest transitions. The index is at 633 nm, from ε∞ in a finite field, with that spectrum's dispersion.", "check_against_measurements": {"summary": "Against measurements on dense films and bulk glasses of oxides and oxynitrides, this method's mean error, and its root-mean-square error in a change, were: density 1% low and 5% (45 cases); Young's modulus 18% low and 21% (29 cases); index 1% high and 3% (34 cases); dielectric constant κ 3% low and 37% (76 cases); Tauc gap 13% low and 23% (31 cases, and 1 with no value). Over amorphous materials of all sorts, they were 1% high and 2% for 50 bond lengths, and 1% high and 13% for 53 coordination numbers. No formation energy or thermal conductivity was compared.", "properties": {"density": {"bar": "met", "least_change_taken_as_resolved": "12%"}, "Young's modulus": {"bar": "missed, with an error in a change of 21% (23% among films), against a bar of 11% and 64% for predicting no change", "least_change_taken_as_resolved": "26%"}, "refractive index": {"bar": "missed, with an error in a change of 4.1% among films, against a bar of 3.5% and 19% for predicting no change", "least_change_taken_as_resolved": "7%"}, "dielectric constant κ": {"bar": "missed, with an error in a change of 37% (45% among films), against a bar of 15% and 90% for predicting no change", "least_change_taken_as_resolved": "57%"}, "mean bond length": {"bar": "missed, with an error in a change of 2.7% among films, against a bar of 2% and 22% for predicting no change", "least_change_taken_as_resolved": "4%"}, "mean coordination number": {"bar": "missed, with an error in a change of 13% (15% among films), against a bar of 10% and 69% for predicting no change", "least_change_taken_as_resolved": "17%"}}}, "atoms_in_the_cell": {"In": 28, "O": 62, "Sn": 10}, "density_g_per_cm3": 6.893, "youngs_modulus_gpa": 97.632, "mean_coordination": 5.763, "mean_bond_length_angstrom": 2.144, "formation_energy_ev_per_atom": -1.765, "bulk_modulus_gpa": 109.478, "shear_modulus_gpa": 36.123, "failures": [], "structure_from_the_learned_potential": {"cubic_cell_side_angstrom": 10.92, "positions_angstrom": {"In": [[9.162, 5.186, 6.816], [9.241, 9.055, 5.935], [4.084, 3.79, 2.669], [5.145, 9.232, 0.108], [9.137, 6.292, 3.65], [0.617, 0.915, 2.847], [1.112, 7.394, 4.885], [8.322, 9.6, 9.377], [3.339, 0.653, 1.237], [7.46, 0.99, 0.392], [3.889, 4.803, 6.096], [0.906, 4.187, 4.574], [1.49, 8.999, 10.418], [5.509, 6.53, 2.825], [3.108, 1.529, 5.423], [3.643, 1.028, 8.758], [3.51, 9.529, 3.884], [6.683, 6.732, 8.285], [6.686, 2.904, 5.701], [9.321, 3.599, 9.365], [7.237, 6.033, 0.362], [1.207, 6.425, 8.067], [4.074, 8.461, 7.401], [1.257, 2.909, 7.661], [10.146, 6.781, 0.157], [2.126, 3.766, 10.761], [9.7, 1.453, 6.378], [6.419, 0.019, 3.351]], "O": [[0.132, 8.056, 6.656], [6.288, 1.689, 7.328], [5.7, 3.692, 4.04], [7.096, 6.358, 4.165], [10.318, 5.606, 5.266], [2.955, 2.604, 1.434], [4.897, 7.764, 9.29], [0.463, 2.974, 2.859], [2.516, 0.511, 3.609], [8.314, 10.454, 7.44], [7.932, 4.938, 8.44], [2.171, 0.626, 7.126], [8.654, 2.367, 1.492], [5.507, 7.253, 0.857], [8.881, 4.359, 3.061], [10.878, 4.625, 8.131], [4.602, 10.141, 2.056], [7.317, 9.68, 5.057], [1.999, 5.778, 6.153], [6.275, 4.736, 1.75], [8.638, 3.193, 6.347], [5.194, 8.291, 3.983], [0.776, 5.914, 3.343], [2.676, 5.283, 9.218], [10.661, 10.606, 5.991], [0.712, 5.281, 0.87], [3.286, 2.959, 7.085], [3.415, 10.39, 10.396], [3.428, 5.101, 0.932], [2.06, 8.204, 3.15], [10.852, 2.917, 10.82], [6.536, 10.436, 10.101], [7.549, 1.674, 4.22], [0.518, 10.259, 9.039], [10.86, 8.587, 1.031], [7.978, 7.573, 9.809], [2.774, 7.603, 0.417], [4.579, 10.483, 7.713], [5.783, 5.278, 9.754], [3.65, 5.816, 3.35], [9.873, 10.852, 3.198], [1.169, 0.317, 0.86], [7.552, 9.991, 1.84], [1.891, 2.04, 9.517], [6.014, 1.658, 1.873], [0.153, 7.479, 9.472], [9.048, 4.95, 0.14], [4.976, 0.255, 5.033], [2.983, 3.484, 4.502], [7.566, 2.566, 9.825], [8.664, 7.19, 1.719], [4.954, 6.691, 6.483], [2.61, 8.968, 5.765], [6.231, 8.704, 7.213], [9.818, 8.224, 4.032], [9.3, 0.053, 10.619], [4.61, 2.517, 9.776], [2.267, 8.385, 8.355], [5.762, 4.292, 7.016], [0.569, 2.499, 5.733], [8.133, 7.136, 6.587], [10.304, 1.91, 8.4]], "Sn": [[0.131, 0.979, 10.125], [7.221, 3.129, 2.715], [6.46, 7.742, 5.432], [6.074, 3.368, 8.792], [1.22, 9.777, 7.152], [4.061, 6.272, 10.337], [10.121, 3.8, 1.563], [2.164, 6.486, 2.028], [6.309, 10.707, 6.732], [9.374, 9.22, 2.235]]}}, "structure_relaxed_by_dft": {"cubic_cell_side_angstrom": 10.912, "positions_angstrom": {"In": [[9.172, 5.203, 6.818], [9.243, 9.052, 5.915], [4.108, 3.777, 2.657], [5.157, 9.225, 0.108], [9.145, 6.293, 3.642], [0.603, 0.916, 2.853], [1.122, 7.381, 4.881], [8.323, 9.592, 9.356], [3.322, 0.645, 1.246], [7.451, 0.99, 0.394], [3.899, 4.798, 6.065], [0.91, 4.177, 4.565], [1.485, 8.996, 10.411], [5.5, 6.532, 2.834], [3.107, 1.526, 5.419], [3.628, 1.009, 8.765], [3.502, 9.519, 3.876], [6.676, 6.713, 8.275], [6.695, 2.915, 5.726], [9.307, 3.594, 9.348], [7.22, 6.014, 0.369], [1.215, 6.426, 8.058], [4.074, 8.454, 7.396], [1.257, 2.914, 7.654], [10.126, 6.776, 0.144], [2.13, 3.755, 10.75], [9.69, 1.447, 6.364], [6.413, 0.018, 3.353]], "O": [[0.134, 8.046, 6.648], [6.288, 1.689, 7.345], [5.705, 3.707, 4.073], [7.104, 6.372, 4.152], [10.322, 5.599, 5.26], [2.947, 2.6, 1.436], [4.9, 7.757, 9.279], [0.45, 2.973, 2.856], [2.506, 0.501, 3.605], [8.315, 10.466, 7.419], [7.94, 4.956, 8.435], [2.167, 0.627, 7.117], [8.644, 2.358, 1.5], [5.497, 7.246, 0.862], [8.875, 4.359, 3.061], [10.88, 4.628, 8.132], [4.606, 10.131, 2.056], [7.316, 9.679, 5.036], [2.011, 5.774, 6.146], [6.258, 4.719, 1.765], [8.648, 3.206, 6.354], [5.181, 8.286, 3.998], [0.764, 5.904, 3.329], [2.679, 5.277, 9.207], [10.665, 10.598, 5.965], [0.711, 5.276, 0.854], [3.286, 2.968, 7.076], [3.414, 10.372, 10.395], [3.429, 5.093, 0.93], [2.063, 8.191, 3.139], [10.835, 2.908, 10.809], [6.534, 10.434, 10.079], [7.551, 1.67, 4.242], [0.512, 10.252, 9.02], [10.852, 8.58, 1.025], [7.965, 7.571, 9.802], [2.765, 7.592, 0.41], [4.57, 10.477, 7.702], [5.773, 5.258, 9.763], [3.644, 5.804, 3.355], [9.839, 10.853, 3.188], [1.159, 0.31, 0.86], [7.536, 9.989, 1.83], [1.885, 2.032, 9.512], [5.998, 1.669, 1.894], [0.149, 7.473, 9.458], [9.031, 4.941, 0.14], [4.976, 0.273, 5.031], [2.988, 3.47, 4.481], [7.547, 2.571, 9.83], [8.643, 7.184, 1.713], [4.968, 6.681, 6.479], [2.614, 8.958, 5.756], [6.238, 8.707, 7.212], [9.824, 8.228, 4.017], [9.289, 0.049, 10.613], [4.578, 2.511, 9.797], [2.27, 8.381, 8.354], [5.751, 4.291, 7.038], [0.57, 2.486, 5.719], [8.144, 7.146, 6.569], [10.288, 1.908, 8.385]], "Sn": [[0.123, 0.977, 10.112], [7.223, 3.123, 2.738], [6.468, 7.744, 5.429], [6.041, 3.351, 8.804], [1.222, 9.769, 7.14], [4.057, 6.27, 10.329], [10.108, 3.797, 1.554], [2.16, 6.472, 2.021], [6.303, 10.706, 6.726], [9.361, 9.216, 2.222]]}}, "run_times": ["melt and quench on the learned potential PET-MAD-S 1.6 (with VASP's single points, to correct its pressure), 6 runs (100 to 103 atoms): 3,526 to 7,731 s each on 16 vCPUs (AMD EPYC).", "r²SCAN+rVV10 relaxation in VASP, 6 runs (100 to 103 atoms): 581 to 4,504 s each on 16 vCPUs (AMD EPYC).", "r²SCAN response to a field in VASP, 4 runs (100 to 103 atoms): 1,602 to 3,350 s each on 16 vCPUs (AMD EPYC, Intel Xeon).", "r²SCAN+rVV10 force constants in VASP, 4 runs (100 to 103 atoms): 811 to 1,356 s each on 16 vCPUs (AMD EPYC).", "r²SCAN+rVV10 elastic constants in VASP, 6 runs (100 to 103 atoms): 1,635 to 2,356 s each on 16 vCPUs (AMD EPYC, Intel Xeon).", "HSE06 levels in VASP, 4 runs (100 to 103 atoms): 238 to 428 s each on 16 vCPUs (AMD EPYC).", "r²SCAN optical spectrum in VASP, 4 runs (100 to 103 atoms): 1,255 to 2,513 s each on 16 vCPUs (AMD EPYC, Intel Xeon)."]}